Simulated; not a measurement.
{"formula": "Cu3SbSe4", "space_group": "I-42m", "property": "each d shell's own U and V, and the gap and moments with them", "method": {"name": "linear response for U and V, starting from the crystal as relaxed in r²SCAN", "program": "dft", "settings": {"element": "Cu"}, "run_in": "PBEsol+U+V", "as_run": ["Linear response in the DFT code, in PBEsol, gives this crystal no U. Cu has a full d shell, with every orbital at least 96% filled, and a full shell barely responds to a shift of its levels, so that a U from it would mean nothing."], "in_general": "U, the repulsion within a d shell, and V, that with the ligands' p shells, come from their occupations' response to shifted levels, self-consistently in PBEsol, on the ground state's structure and magnetic order. A U belongs to its functional and orbitals, here the 2+ ions'. Gaps missed measured ones by 0.7 eV on average. A 3d oxide's valence top can be falsely O p, as in LiCoO₂. The DFT code calculates the states, their responses and each U and V. Our own scripts take means, gaps and orbitals' shares from its outputs, and the middle of any V that it gives only as a range."}, "values": {"mean_U_by_linear_response_in_eV": null, "mean_V_to_the_ligands_by_linear_response_in_eV": null, "band_gap_by_PBEsol+U+V_in_eV": null, "largest_moment_of_an_atom_by_PBEsol+U+V_in_μB": null, "d_share_of_the_valence-band_top_by_PBEsol+U+V_in_%": null}, "structure": {"cell": {"a": 5.664, "c": 11.286}, "sites": [["Cu", "2a", 0, 0, 0], ["Cu", "4d", 0, 0.5, 0.25], ["Sb", "2b", 0, 0, 0.5], ["Se", "8i", 0.2343, 0.2343, 0.1337]], "relaxed_in": "r²SCAN", "starting_structure": "a measured one from the Crystallography Open Database"}, "notes_on_the_results": {"notes": ["Linear response in the DFT code, in PBEsol, gives this crystal no U. Cu has a full d shell, with every orbital at least 96% filled, and a full shell barely responds to a shift of its levels, so that a U from it would mean nothing."]}, "run_times": {"this_calculation": ["PBEsol+U+V ground state (8 atoms, 3×3×3 k-mesh): 2 s on 16 vCPUs (Intel Xeon)."]}}